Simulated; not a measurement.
{"property": "core-level binding energies and their shifts (XPS)", "surface": "bare Ru(0001)", "species": "Si2Cl6 (hexachlorodisilane), adsorbed whole. 2 of its Cl are each bonded to 1 Ru of the surface.", "structure_from": "r²SCAN+rVV10 in our DFT code relaxed it, after a search with a learned potential. It's the lowest structure found in which the adsorbate stays whole, but the search also met a lower product of a reaction. In that functional it lies at -0.93 eV from the clean slab and the free adsorbate.", "series": ["Core levels after adsorption of Si2Cl6 on the close-packed faces of bare metals, changing the metal", "Core levels after adsorption of Si2Cl6 on the metals, nitrides and oxides that meet in selective deposition, changing the surface", "Core levels after adsorption of Si2Cl6 on Ru(0001), changing how the surface is ended"], "slab": "The slab was cut from the bulk crystal, with 4 atomic layers. The lowest 2 are held at the bulk's places. Here its cell has 64 Ru, 2 Si and 6 Cl in all, on 1.01 nm², which makes 0.99 of the added species per nm².", "definition": "A binding energy is the energy that takes one electron out of that atom's core shell, with the other electrons relaxed and the nuclei held, as in the main line of an X-ray photoelectron spectrum (XPS). It counts from the Fermi level. For a shift from a gas, the clean face's work function is added. A shift is this line less the other, so that a positive one is a higher binding energy. Its initial-state part is the change in the depth of the shell's Kohn–Sham level without a hole, and its final-state part is the rest, which is negative where the hole is better screened. Satellites, multiplets and vibrations are left out.", "method": "Plane-wave PAW DFT in VASP 6.6.1, in r²SCAN, RPBE and PBEsol, all on that one structure, with a cutoff of 450 eV, real-space projectors, Gaussian smearing of 0.15 eV, a shifted 3×3 mesh, and the Coulomb kernel cut off across the vacuum. The PAW files are Ru, Si_GW and Cl_GW. Each energy is the difference of two self-consistent total energies, with and without the hole (ΔSCF). The hole is spherical and has no spin, and the rest of the core is frozen. The runs have no spin. The electron goes to the Fermi level. Our own classical correction, for a charge and its mirror image with the calculated dipole, takes out the repulsion of the hole's periodic images. Charges are Bader's, from critic2, and count the hole's own. They're only a rough guide to a shift, since a hole makes its atom's basin swell, and the border between two atoms of one element moves easily. So a species' gain of Bader electrons overstates what the hole draws from the slab, most of all where its atom is bonded to the surface. A bond here is a distance within about 0.4 Å of the sum of two covalent radii.", "scale": "The calculation gives only differences, so each functional is made to match one measured line of each element, which no shift depends on: Si 2p3/2 at 107.1 eV in SiH4 gas (our estimate from the 107.3 eV that Ozaki et al., 2016 give for Si 2p, which we take for the doublet's centre); Cl 2p3/2 at 207.39 eV in HCl gas (as given by Beach, 1985); Ru 3d5/2 at 280 eV from the Fermi level in ruthenium (as given by the X-Ray Data Booklet).", "known_errors": "Our lab check was on faces of metals, clean and with atoms or small molecules. r²SCAN missed 19 measured shifts of the substrate's own top atoms by 0.07 eV on average, or 20% of their mean size (RPBE by 0.06 eV and PBEsol by 0.06 eV), and by 0.1 at most, and had the right sign in 15 of the 15 of 0.2 eV or more. It missed 34 binding energies by 0.20 eV on average, or 0.05% (RPBE by 0.26 eV and PBEsol by 0.27 eV), and by 0.7 at most. In a change of those from one species or surface to another it missed by 0.29 eV, or 23% of the changes' mean size. That met our own marks. It had no case like this one, with such a species on this sort of substrate, so these values' errors may be larger. On the molecules by which we chose the PAW files, r²SCAN's shifts differed on average from those of all-electron PySCF, whose whole core relaxes, by 0.18 eV for Si (7%; 6 molecules; 0.11 eV in the final-state part alone), 0.09 eV for Cl (3%; 7 molecules; 0.03 eV in the final-state part alone) and 0.34 eV for Ru (5%; 3 molecules; 0.07 eV in the final-state part alone). In tests on Al, Cu or Ru, a line moved by 0.02 eV on average and 0.07 at most with the holes twice as far apart, at the same coverage (6 holes, in PBEsol); by 0.01 eV on average and 0.02 at most with a finer k-mesh (6 holes, in PBEsol); by 0.04 eV on average and 0.14 at most with a cutoff of 600 eV and exact projectors (6 holes, in r²SCAN). At the top of a tall species the holes' distance moved one by 0.11 eV. No thicker slab of a metal was tested. No shift of a surface species from a free molecule was checked against measurements, and such a one also has the error of the face's vacuum level. The lines are for this coverage, and include the field of the species in the other cells. In three PBEsol tests outside metals, a quarter of the coverage moved a line by 0.14 to 0.37 eV, or 14 to 27% of the species' change to the vacuum level. A line also depends on its structure: bonds 0.02 Å shorter moved one molecule's Hf 4f by 0.22 eV.", "substrate": {"about": "Its own lines are of a hole in a supercell of 96 atoms of the bulk crystal, at the slab's calculated lattice. The scales' crystals have lattices of their own, so even a pure metal's line can differ a little from the one that sets its scale.", "binding_energy_eV": {"Ru 3d5/2": {"r²SCAN": 279.99, "RPBE": 280.0, "PBEsol": 279.99}}, "clean_face's_work_function_eV": {"r²SCAN": 5.05, "RPBE": 4.87, "PBEsol": 5.17}, "work_function_with_the_species_in_r²SCAN_eV": 4.18}, "lines": [{"line": "Si 2p3/2", "atom": "Si1", "which_is": "Si in Si2Cl6, bonded to 3 Cl and Si", "atoms_like_it_with_itself": 2, "bond_lengths_ang": {"Cl": [2.04, 2.04, 2.04], "Si": [2.37]}, "height_over_the_clean_face's_outermost_heavy_atom_ang": 3.9, "binding_energy_eV": {"r²SCAN": 102.92, "RPBE": 102.67, "PBEsol": 102.63}, "shifts": [{"from": "free Si2Cl6's Si bonded to 3 Cl and Si", "eV": {"r²SCAN": -1.21, "RPBE": -1.41, "PBEsol": -1.24}, "initial-state_part_in_r²SCAN_eV": 1.08, "final-state_part_in_r²SCAN_eV": -2.29}], "in_r²SCAN": {"bader_charge_without_and_with_the_hole_e": [2.25, 1.22], "species'_gain_of_bader_electrons_with_the_hole": 0.83, "range_of_the_like_atoms'_initial-state_shifts_from_this_one_eV": [0.0, 0.07], "correction_for_the_hole's_images_already_included_eV": -0.01}}, {"line": "Cl 2p3/2", "atom": "Cl2", "which_is": "Cl in Si2Cl6, bonded to Si, and to Ru of the surface", "atoms_like_it_with_itself": 2, "bond_lengths_ang": {"Si": [2.07], "surface Ru": [2.61]}, "height_over_the_clean_face's_outermost_heavy_atom_ang": 2.6, "binding_energy_eV": {"r²SCAN": 200.38, "RPBE": 200.26, "PBEsol": 200.2}, "shifts": [{"from": "free Si2Cl6's Cl bonded to Si", "eV": {"r²SCAN": -1.03, "RPBE": -1.21, "PBEsol": -1.04}, "initial-state_part_in_r²SCAN_eV": 1.52, "final-state_part_in_r²SCAN_eV": -2.55}], "in_r²SCAN": {"bader_charge_without_and_with_the_hole_e": [-0.73, -0.15], "species'_gain_of_bader_electrons_with_the_hole": 0.61, "correction_for_the_hole's_images_already_included_eV": -0.01}}, {"line": "Cl 2p3/2", "atom": "Cl3", "which_is": "Cl in Si2Cl6, bonded to Si", "atoms_like_it_with_itself": 4, "bond_lengths_ang": {"Si": [2.03]}, "height_over_the_clean_face's_outermost_heavy_atom_ang": 5.5, "doubt": "The hole draws much of an electron from the slab, although it lies over 4 Å above the surface. That state may be weak in a spectrum, whose main line would then lie higher.", "binding_energy_eV": {"r²SCAN": 200.5, "RPBE": 200.34, "PBEsol": 200.27}, "shifts": [{"from": "free Si2Cl6's Cl bonded to Si", "eV": {"r²SCAN": -0.91, "RPBE": -1.13, "PBEsol": -0.98}, "initial-state_part_in_r²SCAN_eV": 0.97, "final-state_part_in_r²SCAN_eV": -1.88}], "in_r²SCAN": {"bader_charge_without_and_with_the_hole_e": [-0.72, -0.09], "species'_gain_of_bader_electrons_with_the_hole": 0.79, "range_of_the_like_atoms'_initial-state_shifts_from_this_one_eV": [-0.12, 0.04], "correction_for_the_hole's_images_already_included_eV": -0.09}}, {"line": "Ru 3d5/2", "atom": "Ru4", "which_is": "surface Ru bonded to 9 Ru, and to Cl of the species", "atoms_like_it_with_itself": 2, "bond_lengths_ang": {"Ru": "2.61 to 2.74", "species Cl": [2.61]}, "height_over_the_clean_face's_outermost_heavy_atom_ang": 0.0, "binding_energy_eV": {"r²SCAN": 279.69, "RPBE": 279.7, "PBEsol": 279.73}, "shifts": [{"from": "the substrate's own line", "eV": {"r²SCAN": -0.31, "RPBE": -0.3, "PBEsol": -0.26}, "initial-state_part_in_r²SCAN_eV": -0.25, "final-state_part_in_r²SCAN_eV": -0.06}], "in_r²SCAN": {"bader_charge_without_and_with_the_hole_e": [0.01, -0.26], "correction_for_the_hole's_images_already_included_eV": 0.0}}], "agreement_of_the_functionals": {"shifts_whose_sign_they_agree_on": 4, "shifts_whose_sign_they_disagree_on": 0, "their_mean_span": "0.16 eV, or 18% of the shifts' mean size"}, "clean_face's_top_atoms'_binding_energies_in_r²SCAN_eV": ["Ru bonded to 9 Ru, 0.0 Å deep: 279.65", "Ru bonded to 12 Ru, 2.0 Å deep: 280.16"], "structure": {"about": "In Å, with z along the outward normal. The atoms with lines are numbered, and the rest of the species and the slab's nearest atoms follow.", "cell_ang": [[10.788, 0.0, 0.0], [-5.394, 9.343, 0.0], [0.0, 0.0, 23.0]], "atoms": ["Si1 0.00 0.00 0.00", "Cl2 3.48 -0.09 -1.31", "Cl3 2.80 -1.63 1.51", "Ru4 1.89 -2.67 -3.91", "Cl 1.80 -2.98 -1.31", "Si 2.03 -1.18 -0.32", "Cl 0.10 1.89 -0.76", "Cl -1.59 -1.01 -0.77", "Cl -0.26 0.15 2.01", "Ru 3.25 -1.89 -5.98", "Ru 1.91 -4.23 -6.00", "Ru 0.56 -1.88 -6.00", "Ru 3.25 -0.31 -3.91", "Ru -0.81 -2.67 -3.96", "Ru 0.54 -5.02 -3.96", "Ru 0.54 -0.32 -3.96", "Ru 3.26 -5.02 -3.96", "Ru 4.63 -2.68 -3.96", "Ru -2.15 -0.33 -3.95", "Ru 4.60 -7.33 -3.95", "Ru -0.78 -7.31 -3.96"]}, "run_times": ["the ground state of a slab in VASP, in PBEsol and then RPBE and then r²SCAN (72 atoms): 1,989 s on 16 vCPUs (AMD EPYC).", "a core hole of a slab in VASP, in PBEsol and then RPBE and then r²SCAN, 4 runs (72 atoms): 1,462 to 1,973 s each on 16 vCPUs (AMD EPYC, Intel Xeon)."]}